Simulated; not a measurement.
{"title": "Dissociative adsorption, on bare Pt(111): Hf(NMe₂)₄ dissociates at its bond to NMe₂", "sort": "dissociative adsorption", "process": "Steps of this sort occur in chemical vapour and atomic layer deposition. These molecules and this surface are one of many combinations that were calculated for comparison, and need not be a working process.", "equation": "Hf(NMe₂)₄ → Hf(NMe₂)₃* + NMe₂*", "notation": "A star marks what is bound to the surface. NMe₂ is dimethylamido.", "surface": "bare Pt(111)", "molecules": ["Hf(NMe₂)₄, tetrakis(dimethylamido)hafnium (TDMAH)"], "series": [{"series": "on several surfaces: Hf(NMe₂)₄ dissociates at its bond to NMe₂", "what_changes": "the surface", "here": "bare Pt(111)"}, {"series": "on bare Pt(111): M(NMe₂)₄ dissociates at its bond to NMe₂", "what_changes": "the central atom M", "here": "Hf"}, {"series": "on bare Pt(111): HfL₄ dissociates at its bond to L", "what_changes": "the ligand L", "here": "NMe₂"}], "method": {"slab": "The slab was cut from the bulk crystal, with 4 atomic layers. The lowest 2 are held at the bulk's places. The cell has r²SCAN+rVV10's own lattice constants. For this record DFT relaxed all but the 32 held atoms of the slab's 64 (Pt₆₄), in a periodic cell of 11.10 by 11.10 Å at 120° (1.07 nm²) that is 25 Å high.", "dft": "Plane-wave PAW DFT in our DFT code, with a cutoff of 570 eV (around which the plane waves fade out), a 3×3 mesh of k-points centred on Γ, Gaussian smearing of 0.2 eV and a dipole correction. Each gas is one molecule in a box, at the same cutoff. Structures were converged on r²SCAN+rVV10's own forces, to 0.03 eV/Å unless a doubt says otherwise, by our optimiser, in which a learned potential only chooses the next point. Each energy is then a single point with a search for lower electronic states, magnetic ones included. The values in rev-vdW-DF2 and RPBE are such single points on r²SCAN+rVV10's structures, and not those methods' own minima or saddles. RPBE has no dispersion term, so can put a state that dispersion binds, as it does a large adsorbed molecule, far too high.", "search": "Paths were searched with the potential PET-MAD (PET-MAD-S 1.6, learned from r²SCAN without spin), with D3(BJ) added. From 6 choices of reacting atoms it relaxed 224 poses with the bonds half made, tried to climb from 35 of them to saddles, and drove the bonds from 20 other starts, and found 25 paths, repeats included. The choices were of these sorts: over one Pt atom; with the molecule's Hf brought to a Pt atom bonded to nine Pt, and its N to a Pt atom bonded to nine Pt; with only the ligand brought to a Pt atom bonded to nine Pt. A second learned potential made 188 further searches for saddles and relaxed 200 poses of the adsorbed gas. 10 of the lowest paths were then tried in DFT. The record gives one that runs downhill from the gas if there is one, and otherwise the lowest, preferring those without side reactions. Each saddle has a negative curvature in DFT, and was followed down on both sides. A lower path, or another reaction altogether, may exist. Any barrier between the gas and the path's start wasn't searched for in DFT.", "zero_point_terms": "They are harmonic, from the vibrations of 15 atoms at and around the reacting bonds, with all the others held. Each is for r²SCAN+rVV10's own states, and needn't suit a method whose value is between others. None is given for a value whose free molecule isn't wholly among those atoms.", "warnings": "The optimiser's points go through the program's interface for dynamics, which can warn of a trajectory's energy whenever the search jumps to an unrelated structure. A real change of electronic state at a given structure shows against its single point, and is then listed as a doubt."}, "known_errors": ["This sort of step missed our check against measurements. Against 10 barriers from the gas to the dissociation of H₂, CH₄ and NH₃ on elemental metals, derived from experiments, r²SCAN+rVV10 was off by 0.34 eV on average (55% of their mean size), and too low in 9. Of 24 differences over 0.3 eV between those cases, r²SCAN+rVV10 had the right sign in 24, and was off by 0.26 eV (35%) on average. Most of the references are for a rigid face, where ours relaxes. That of H₂ on Ru is on the way in from the gas, where ours is a later saddle. No precursor was checked.", "In 97 random steps of this kind, searched with one potential, a second search with twice the tries found a path more than 0.1 eV lower, or one with no barrier, in 16, where barriers averaged 0.9 eV. Three slower ones hadn't ended, and neither search can find a mechanism that wasn't among its routes.", "On our structures, mostly of non-metals, VASP's single points repeated 133 of r²SCAN+rVV10's barriers to 0.008 eV on average (1% of their mean size), and 159 reaction energies to 0.012 eV (1%). A finer k-mesh moved such values by under 0.01 eV on average (under 1%), and by 0.17 eV at most.", "Energies are electronic ones, extrapolated to no smearing, with no zero-point, thermal or entropy terms and no spin–orbit coupling. They hold for this slab and coverage, and the slab's size wasn't varied for this case."], "doubts": ["Some of these results are doubtful; see the notes after them."], "reacting_bonds": {"site_and_mechanism": "with the molecule's Hf brought to a Pt atom bonded to nine Pt, and its N to a Pt atom bonded to nine Pt (as the search began, since a pair that it drew together doesn't meet on the path)", "bonds_to_break": ["Hf65–N67"], "pairs_that_the_search_drew_together": ["Hf65–Pt60", "N67–Pt57"]}, "outcome": "One saddle was found on the path.", "values": [{"quantity": "barrier, for a later part of the step", "definition": "The energy of the saddle less that of the adsorbed complex. The path itself starts 0.81 eV above the latter, and no barrier between those two was calculated.", "eV": {"r²SCAN+rVV10": 0.89, "rev-vdW-DF2": 0.93, "RPBE": 1.11}, "agreement": "The slab's 2 methods with dispersion span 0.04 eV, or 4% of r²SCAN+rVV10's value.", "zero_point_term_to_add_eV": {"r²SCAN+rVV10": 0.0}}, {"quantity": "saddle's energy from the gas, for a later part of the step", "definition": "The energy of the saddle less that of the reactants apart. It's negative where the saddle lies below the gas's level.", "eV": {"r²SCAN+rVV10": -3.38, "rev-vdW-DF2": -2.56, "RPBE": 0.91}, "agreement": "The slab's 2 methods with dispersion agree on the sign, and span 0.82 eV, or 24% of r²SCAN+rVV10's value. RPBE, without dispersion, has the opposite sign to r²SCAN+rVV10."}, {"quantity": "reverse barrier, for a part of the step", "definition": "The energy of the saddle less that of the path's end.", "eV": {"r²SCAN+rVV10": 0.06, "rev-vdW-DF2": 0.06, "RPBE": 0.08}, "agreement": "The slab's 2 methods with dispersion span 0.00 eV.", "zero_point_term_to_add_eV": {"r²SCAN+rVV10": 0.01}}, {"quantity": "adsorption energy", "definition": "The energy of the adsorbed complex less that of the reactants apart. It's negative where the gas binds, before it reacts. Only places near the reacting sites were searched.", "eV": {"r²SCAN+rVV10": -4.27, "rev-vdW-DF2": -3.49, "RPBE": -0.2}, "agreement": "The slab's 2 methods with dispersion agree on the sign, and span 0.78 eV, or 18% of r²SCAN+rVV10's value. RPBE, without dispersion, has the same sign as r²SCAN+rVV10."}, {"quantity": "reaction energy", "definition": "The energy of the path's end less that of the reactants apart. It's negative where the step releases energy. The product is the minimum in which this path ends, and may not be the lowest.", "eV": {"r²SCAN+rVV10": -3.44, "rev-vdW-DF2": -2.62, "RPBE": 0.83}, "agreement": "The slab's 2 methods with dispersion agree on the sign, and span 0.82 eV, or 24% of r²SCAN+rVV10's value. RPBE, without dispersion, has the opposite sign to r²SCAN+rVV10."}, {"quantity": "reaction energy to the lowest product found", "definition": "The same equation's energy, to the lowest product of a separate search over sites and conformers, which a learned potential proposed and DFT relaxed. No path to that product was calculated. This case's series take this value. Its route or site, before it relaxed: over one Pt atom. In it Hf65 is bonded to N76, N85, N94, Pt64, Pt61, Pt49 and Pt60; N67 is bonded to C66, C68, Pt55 and Pt60.", "eV": {"r²SCAN+rVV10": -3.85, "rev-vdW-DF2": -3.07, "RPBE": 0.21}, "agreement": "The slab's 2 methods with dispersion agree on the sign, and span 0.78 eV, or 20% of r²SCAN+rVV10's value. RPBE, without dispersion, has the opposite sign to r²SCAN+rVV10."}], "notes": ["No rate is given, since the barrier or the vibrations that were calculated don't support one."], "states": {"about": "All of these are r²SCAN+rVV10's, unless a key names another method. An atom's number is its place in the cell, and a bonded neighbour is any atom within about 1.3 times the sum of the covalent radii, which at a saddle can be a mere contact. Energies count from the surface before the step, with any arriving gas far away. An imaginary wavenumber is from DFT's curvature along a direction that the optimiser's model gave, so its size is a lower limit. Where a molecule has no bound empty level, its LUMO is a state of its box. A d band's centre is taken from 10 eV below the Fermi level to 5 eV above. The dipole is the whole cell's, and is positive where its positive end is on top.", "in_order": [{"state": "the surface before the step", "is": "a minimum", "bonded_neighbours_Å": {"Pt57": "9 Pt at 2.78 to 2.79", "Pt60": "9 Pt at 2.77 to 2.79"}, "bader_charges_e": {"Pt57": -0.05, "Pt60": -0.05}, "work_function_eV": 5.82, "d_band_centres_from_the_fermi_level_eV": {"Pt57": -2.42, "Pt60": -2.43}, "dipole_e_Å": 0.0}, {"state": "the arriving gas", "is": "a molecule of HfC₈H₂₄N₄", "lengths_Å": {"Hf65–N67": 2.03}, "bonded_neighbours_Å": {"Hf65": "N94 2.03, N76 2.03, N67 2.03, N85 2.03", "N67": "C68 1.44, C66 1.45, Hf65 2.03"}, "bader_charges_e": {"Hf65": 2.4, "N67": -1.27}, "homo_lumo_gap_eV": {"r²SCAN+rVV10": 4.44}}, {"state": "the adsorbed complex", "is": "a minimum off the path, the lowest that was found with the gas whole, which may lie at another site", "energy_eV": -4.27, "lengths_Å": {"Hf65–N67": 2.04, "Hf65–Pt60": 2.8, "Hf65–Pt59": 2.8}, "bonded_neighbours_Å": {"Pt59": "9 Pt at 2.75 to 2.84, Hf65 2.80", "Pt60": "9 Pt at 2.75 to 2.84, Hf65 2.80", "Hf65": "N76 2.04, N67 2.04, N85 2.34, N94 2.34, Pt60 2.80, Pt59 2.80, Pt55 3.30, Pt64 3.31", "N67": "C68 1.45, C66 1.45, Hf65 2.04"}, "bader_charges_e": {"Pt59": -0.3, "Pt60": -0.3, "Hf65": 2.38, "N67": -1.24, "sum over the atoms from the gas": 0.65}, "work_function_eV": 4.03, "dipole_e_Å": 1.05, "other_bonds_since_the_reactants": "Pt55–Hf65, Pt55–N85, Pt59–Hf65, Pt64–Hf65 and Pt64–N94 formed"}, {"state": "the path's start", "is": "a minimum", "energy_eV": -3.46, "lengths_Å": {"Hf65–N67": 2.49, "Hf65–Pt60": 2.94, "N67–Pt57": 3.27}, "other_bonds_since_the_reactants": "Pt57–Hf65, Pt60–N94, Pt61–Hf65, Pt62–N67, Pt64–Hf65 and Pt64–N76 formed"}, {"state": "the saddle", "is": "a saddle", "energy_eV": -3.38, "lengths_Å": {"Hf65–N67": 3.07, "Hf65–Pt60": 2.92, "N67–Pt57": 3.36}, "imaginary_wavenumber_per_cm": 29, "bonded_neighbours_Å": {"Pt57": "9 Pt at 2.74 to 2.85", "Pt60": "N94 2.24, 9 Pt at 2.75 to 2.93, Hf65 2.92", "Hf65": "N85 2.05, N94 2.12, N76 2.19, Pt61 2.55, Pt60 2.92, Pt64 3.09, C93 2.71", "N67": "C66 1.46, C68 1.46, Pt62 2.07"}, "bader_charges_e": {"Pt57": -0.1, "Pt60": -0.01, "Hf65": 2.31, "N67": -0.97, "sum over the atoms from the gas": 0.68}, "work_function_eV": 3.54, "dipole_e_Å": 1.34, "other_bonds_since_the_reactants": "Pt60–N94, Pt61–Hf65, Pt62–N67, Pt64–Hf65 and Pt64–N76 formed"}, {"state": "the path's end", "is": "a minimum", "energy_eV": -3.44, "lengths_Å": {"Hf65–N67": 3.71, "Hf65–Pt60": 2.88, "N67–Pt57": 3.48}, "bonded_neighbours_Å": {"Pt57": "9 Pt at 2.74 to 2.83", "Pt60": "N94 2.24, 9 Pt at 2.75 to 2.94, Hf65 2.88", "Hf65": "N85 2.04, N94 2.12, N76 2.13, Pt61 2.54, Pt64 2.85, Pt60 2.88, C93 2.78", "N67": "C66 1.45, C68 1.45, Pt62 2.02"}, "bader_charges_e": {"Pt57": -0.09, "Pt60": -0.01, "Hf65": 2.28, "N67": -0.94, "sum over the atoms from the gas": 0.7}, "work_function_eV": 3.57, "dipole_e_Å": 1.32, "other_bonds_since_the_reactants": "Pt60–N94, Pt61–Hf65, Pt62–N67, Pt64–Hf65 and Pt64–N76 formed"}]}, "structures": {"about": "Positions in Å of the reacting groups and the atoms that hold them, with the vacuum along +z. The slab is periodic in its plane, so two bonded atoms may be printed a cell apart. The minima and saddles are r²SCAN+rVV10's.", "the path's start": "Pt57 5.52 6.37 12.76; Pt60 6.83 3.96 13.00; Pt61 8.39 6.42 12.76; Pt62 6.93 8.69 13.03; Pt64 9.72 4.01 12.99; Hf65 7.80 5.71 15.16; C66 8.08 8.98 15.69; N67 7.09 8.09 15.06; C68 5.81 8.35 15.75; H69 9.08 8.77 15.31; H70 7.85 10.03 15.48; H71 8.05 8.83 16.78; H72 5.89 8.00 16.79; H73 4.99 7.84 15.25; H74 5.58 9.42 15.76; C75 10.81 5.19 15.55; N76 9.66 4.42 15.06; C77 9.67 3.15 15.81; H78 11.75 4.71 15.24; H79 10.82 6.21 15.14; H80 10.78 5.23 16.64; H81 8.98 2.44 15.38; H82 9.41 3.35 16.86; H83 10.67 2.71 15.77; C84 9.21 6.88 17.81; N85 8.21 6.04 17.17; C86 7.55 5.25 18.19; H87 9.81 7.43 17.09; H88 9.90 6.27 18.42; H89 8.74 7.60 18.49; H90 6.84 4.54 17.76; H91 8.28 4.67 18.78; H92 7.00 5.89 18.90; C93 5.24 4.73 15.62; N94 6.47 4.03 15.20; C95 6.40 2.67 15.75; H96 5.28 5.81 15.37; H97 4.36 4.35 15.09; H98 5.09 4.61 16.70; H99 7.18 2.04 15.34; H100 6.48 2.70 16.84; H101 5.43 2.22 15.47", "the saddle": "Pt57 5.51 6.39 12.74; Pt60 6.84 3.96 12.99; Pt61 8.37 6.46 12.79; Pt62 6.92 8.75 13.01; Pt64 9.74 3.98 12.98; Hf65 8.11 5.49 15.13; C66 7.89 9.30 15.69; N67 7.00 8.35 15.04; C68 5.70 8.47 15.69; H69 8.91 9.21 15.29; H70 7.57 10.34 15.53; H71 7.90 9.10 16.77; H72 5.80 8.17 16.74; H73 4.95 7.84 15.20; H74 5.32 9.50 15.66; C75 11.03 4.80 15.61; N76 9.82 4.13 15.09; C77 9.76 2.81 15.75; H78 11.93 4.27 15.26; H79 11.10 5.83 15.25; H80 11.00 4.78 16.70; H81 8.99 2.19 15.29; H82 9.56 2.94 16.82; H83 10.72 2.29 15.62; C84 9.55 7.11 17.42; N85 8.58 6.11 17.02; C86 8.16 5.33 18.17; H87 9.93 7.65 16.55; H88 10.41 6.65 17.92; H89 9.13 7.84 18.12; H90 7.49 4.51 17.87; H91 9.01 4.87 18.69; H92 7.62 5.94 18.90; C93 5.54 4.87 15.71; N94 6.61 3.99 15.21; C95 6.39 2.66 15.76; H96 5.74 5.93 15.47; H97 4.58 4.66 15.21; H98 5.44 4.77 16.80; H99 7.09 1.94 15.33; H100 6.51 2.67 16.85; H101 5.38 2.32 15.52", "the path's end": "Pt57 5.51 6.41 12.74; Pt60 6.85 3.96 12.98; Pt61 8.34 6.48 12.83; Pt62 6.90 8.80 13.01; Pt64 9.79 3.95 12.98; Hf65 8.36 5.26 15.07; C66 7.68 9.66 15.68; N67 6.87 8.66 15.02; C68 5.56 8.61 15.64; H69 8.71 9.61 15.32; H70 7.32 10.69 15.52; H71 7.67 9.46 16.77; H72 5.69 8.37 16.71; H73 4.94 7.84 15.18; H74 5.00 9.55 15.57; C75 11.28 4.53 15.63; N76 10.03 3.94 15.12; C77 9.87 2.62 15.74; H78 12.14 3.93 15.31; H79 11.41 5.54 15.26; H80 11.23 4.54 16.73; H81 9.04 2.08 15.30; H82 9.73 2.74 16.83; H83 10.78 2.02 15.57; C84 9.83 7.33 16.83; N85 8.83 6.28 16.77; C86 8.36 5.89 18.08; H87 10.13 7.64 15.83; H88 10.73 6.99 17.37; H89 9.44 8.21 17.36; H90 7.66 5.05 18.01; H91 9.18 5.57 18.73; H92 7.83 6.71 18.58; C93 5.68 4.96 15.72; N94 6.67 4.00 15.21; C95 6.38 2.68 15.77; H96 5.96 6.00 15.48; H97 4.69 4.80 15.26; H98 5.59 4.87 16.81; H99 7.05 1.93 15.35; H100 6.49 2.70 16.87; H101 5.35 2.38 15.53"}, "notes_on_the_results": {"doubts": ["The path's start lies 0.81 eV above the adsorbed complex. No path up to it was converged, so a higher saddle may lie there. Or a much easier way may start from that complex.", "At the path's start Hf65–N67 parted already. No saddle was located for that, and one may lie higher.", "The program warned of the electronic state or energy of the lowest product (unconfirmed nonmagnetic state).", "In the saddle the molecule comes within 2.4 Å of its periodic image, so the values are those of a crowded layer.", "The program warned of the electronic state or energy of the surface before the step (unconfirmed nonmagnetic state).", "The program warned of the electronic state or energy of the path's start (unconfirmed nonmagnetic state).", "The program warned of the electronic state or energy of the saddle (unconfirmed nonmagnetic state).", "The program warned of the electronic state or energy of the path's end (unconfirmed nonmagnetic state).", "The program warned of the electronic state or energy of the adsorbed complex (unconfirmed nonmagnetic state)."]}, "run_times": ["search for the step's paths with the learned potential PET-MAD and D3(BJ) (101 atoms): 4,429 s on 16 vCPUs (Intel Xeon).", "first guesses at the step's saddles with the learned potential PET-MAD and D3(BJ) (101 atoms): 387 s on 16 vCPUs (AMD EPYC).", "searches for saddles and their ends with a learned potential, and not DFT, 3 runs (101 atoms): 32 to 574 s each on one shared H100.", "turning groups about their bonds, with no energies: 2 s on 4 vCPUs (Intel Xeon).", "relaxations with a learned potential, and not DFT, 2 runs (101 atoms): 44 to 69 s each on one shared H100.", "checks of the proposed structures with the learned potential PET-MAD and D3(BJ), 2 runs (101 atoms): 29 to 104 s each on 8 vCPUs (AMD EPYC).", "r²SCAN+rVV10 relaxation in our DFT code, with the learned potential PET-MAD choosing the steps, 8 runs (64 to 101 atoms): 84 to 924 s each on 16 vCPUs (AMD EPYC, Intel Xeon).", "r²SCAN+rVV10 single point in our DFT code, with a search for lower electronic states, 11 runs (64 to 101 atoms): 1,506 to 10,234 s each on 16 vCPUs (AMD EPYC, Intel Xeon).", "r²SCAN+rVV10 relaxation of a molecule in our DFT code, with the learned potential PET-MAD choosing the steps (37 atoms): 447 s on 16 vCPUs (Intel Xeon).", "r²SCAN+rVV10 single point of a molecule in our DFT code, with a search for lower electronic states (37 atoms): 137 s on 16 vCPUs (Intel Xeon).", "r²SCAN+rVV10 search for saddles and their ends in our DFT code, with the learned potential PET-MAD choosing the steps (101 atoms): 13,047 s on 16 vCPUs (Intel Xeon).", "search for the lowest product with the learned potential PET-MAD and D3(BJ) (101 atoms): 583 s on 16 vCPUs (AMD EPYC).", "rev-vdW-DF2 single point in our DFT code, with a search for lower electronic states, 2 runs (64 to 101 atoms): 333 to 1,085 s each on 16 vCPUs (AMD EPYC, Intel Xeon Platinum 8375C).", "RPBE single point in our DFT code, with a search for lower electronic states, 2 runs (64 to 101 atoms): 292 to 683 s each on 16 vCPUs (AMD EPYC).", "rev-vdW-DF2 single point of a molecule in our DFT code, with a search for lower electronic states (37 atoms): 32 s on 16 vCPUs (AMD EPYC).", "RPBE single point of a molecule in our DFT code, with a search for lower electronic states (37 atoms): 66 s on 16 vCPUs (Intel Xeon).", "rev-vdW-DF2 single points on 3 structures in our DFT code, with a search for lower electronic states (101 atoms): 1,409 s on 16 vCPUs (AMD EPYC).", "RPBE single points on 3 structures in our DFT code, with a search for lower electronic states (101 atoms): 2,744 s on 16 vCPUs (Intel Xeon).", "r²SCAN+rVV10 force constants by finite differences in our DFT code, 5 runs (37 to 101 atoms): 392 to 6,921 s each on 16 vCPUs (AMD EPYC, Intel Xeon)."]}